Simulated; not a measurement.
{"material": "amorphous Al₅₈Si₃₀Hf₁₂ oxide", "family": "amorphous high-κ oxides", "design": {"base": "Al", "second": "Hf", "second_percent": 12, "third": "Si", "third_percent": 30, "fourth": null, "fourth_percent": 0, "nitrogen": 0}, "nominal_atomic_percent": {"Al": 21.4, "Hf": 4.43, "O": 63.1, "Si": 11.07}, "method": "One cell of this glass, which learned potentials quenched from the melt and DFT then relaxed. One cell's values scatter about the glass's. Springs kept the hot anions from pairing. So fast a quench leaves more disorder than a real glass has, and the composition may really crystallise or unmix. VASP then calculated the cells in r²SCAN+rVV10 at one k-point, without spin. A cell counts as relaxed if no force is over 0.15 eV/Å. A learned potential proposes how the ions follow a strain or a field, and directions in which it slides are pinned. That can leave one cell's modulus a fifth too high. The moduli are Voigt's averages, an upper bound. Neighbours are counted within 1.32 times the cation's usual distance to its three nearest anions, and their means are over the cations. The mean bond length averages each kind of bond's median. The formation energy is from the elements' crystals and molecules, whose runs had their own cutoff and k-meshes, with no correction. The electrons' responses are plain r²SCAN's. The spectrum is of independent electrons on a finer mesh, with the empty bands raised by HSE06's shift. Tauc's line is fitted where α is 30,000 to 200,000 per cm, and no gap is given where it ends well below the cells' lowest transitions. The index is at 633 nm, from ε∞ in a finite field, with that spectrum's dispersion.", "check_against_measurements": {"summary": "Against measurements on dense films and bulk glasses of oxides and oxynitrides, this method's mean error, and its root-mean-square error in a change, were: density 1% low and 5% (45 cases); Young's modulus 18% low and 21% (29 cases); index 1% high and 3% (34 cases); dielectric constant κ 3% low and 37% (76 cases); Tauc gap 13% low and 23% (31 cases, and 1 with no value). Over amorphous materials of all sorts, they were 1% high and 2% for 50 bond lengths, and 1% high and 13% for 53 coordination numbers. No formation energy or thermal conductivity was compared.", "properties": {"density": {"bar": "met", "least_change_taken_as_resolved": "12%"}, "Young's modulus": {"bar": "missed, with an error in a change of 21% (23% among films), against a bar of 11% and 64% for predicting no change", "least_change_taken_as_resolved": "26%"}, "refractive index": {"bar": "missed, with an error in a change of 4.1% among films, against a bar of 3.5% and 19% for predicting no change", "least_change_taken_as_resolved": "7%"}, "dielectric constant κ": {"bar": "missed, with an error in a change of 37% (45% among films), against a bar of 15% and 90% for predicting no change", "least_change_taken_as_resolved": "57%"}, "Tauc gap": {"bar": "missed, with an error in a change of 23%, against a bar of 9% and 39% for predicting no change", "least_change_taken_as_resolved": "26%"}, "mean bond length": {"bar": "missed, with an error in a change of 2.7% among films, against a bar of 2% and 22% for predicting no change", "least_change_taken_as_resolved": "4%"}, "mean coordination number": {"bar": "missed, with an error in a change of 13% (15% among films), against a bar of 10% and 69% for predicting no change", "least_change_taken_as_resolved": "17%"}}}, "atoms_in_the_cell": {"Al": 22, "Hf": 4, "O": 65, "Si": 12}, "density_g_per_cm3": 3.472, "youngs_modulus_gpa": 118.13, "mean_coordination": 4.474, "mean_bond_length_angstrom": 1.795, "formation_energy_ev_per_atom": -3.171, "bulk_modulus_gpa": 76.936, "shear_modulus_gpa": 47.476, "failures": [], "structure_from_the_learned_potential": {"cubic_cell_side_angstrom": 10.872, "positions_angstrom": {"Al": [[10.746, 3.349, 7.717], [5.397, 3.27, 8.17], [6.146, 6.47, 1.6], [2.483, 9.91, 10.738], [9.977, 0.328, 7.439], [7.576, 0.295, 2.833], [1.534, 8.245, 2.509], [3.626, 5.375, 8.737], [10.467, 6.789, 4.463], [7.309, 9.026, 0.446], [3.786, 2.22, 10.035], [4.747, 9.158, 6.296], [4.526, 0.741, 1.646], [8.485, 10.823, 9.742], [5.219, 10.747, 9.342], [3.104, 2.048, 4.316], [6.925, 9.426, 4.957], [6.114, 2.644, 3.49], [5.984, 1.295, 5.733], [7.907, 2.708, 7.94], [4.191, 7.864, 8.546], [1.793, 7.264, 9.347]], "Hf": [[8.586, 7.044, 6.749], [9.063, 2.385, 4.807], [10.297, 9.759, 4.793], [7.015, 5.796, 9.69]], "O": [[4.877, 7.333, 2.299], [2.072, 2.22, 9.855], [2.793, 6.82, 7.974], [7.464, 8.386, 6.208], [6.453, 2.496, 6.895], [5.171, 3.944, 2.829], [7.565, 3.744, 4.075], [8.976, 9.044, 10.706], [0.509, 1.411, 1.531], [10.727, 3.217, 4.384], [7.202, 1.34, 4.446], [3.95, 0.167, 10.721], [9.12, 0.73, 0.249], [6.131, 1.32, 2.26], [2.258, 5.682, 10.02], [4.955, 7.418, 6.768], [2.339, 1.04, 5.449], [0.185, 7.752, 9.404], [4.399, 2.515, 0.79], [5.973, 10.497, 6.094], [7.226, 9.743, 1.951], [5.337, 8.822, 4.46], [4.826, 2.047, 4.667], [4.856, 9.454, 8.223], [2.549, 0.463, 7.942], [8.593, 7.303, 8.761], [8.501, 1.132, 8.398], [5.671, 5.039, 0.584], [5.023, 6.455, 9.245], [6.949, 3.767, 9.015], [0.819, 5.647, 4.478], [4.704, 4.756, 7.171], [9.477, 0.656, 5.777], [7.035, 5.861, 7.477], [9.472, 3.176, 0.863], [8.849, 5.95, 4.888], [3.06, 4.677, 1.379], [8.373, 9.89, 4.129], [4.501, 9.958, 2.187], [1.743, 9.856, 1.521], [2.978, 8.467, 9.9], [4.099, 3.795, 9.29], [9.03, 1.403, 2.767], [10.279, 3.994, 9.237], [0.981, 4.067, 6.629], [6.786, 7.38, 0.215], [2.867, 8.409, 3.567], [8.676, 5.386, 10.691], [1.104, 10.628, 9.931], [5.045, 1.573, 8.887], [3.067, 9.466, 6.184], [2.893, 1.162, 2.673], [1.702, 7.039, 1.292], [6.203, 5.765, 5.077], [0.545, 10.264, 6.556], [0.383, 4.906, 0.717], [2.456, 3.616, 4.387], [9.491, 9.794, 8.47], [10.2, 7.903, 5.856], [0.637, 10.768, 3.648], [0.204, 1.591, 8.12], [9.17, 3.216, 6.798], [10.863, 8.157, 3.413], [7.413, 6.088, 2.716], [6.786, 10.277, 10.055]], "Si": [[9.629, 8.411, 9.388], [9.944, 4.391, 10.776], [7.465, 5.388, 4.119], [2.146, 10.723, 6.475], [4.385, 8.632, 3.088], [9.786, 1.68, 1.317], [1.471, 1.017, 9.023], [4.568, 4.069, 1.363], [1.859, 5.545, 0.74], [1.085, 4.147, 4.994], [5.641, 5.958, 6.579], [1.445, 0.403, 2.364]]}}, "structure_relaxed_by_dft": {"cubic_cell_side_angstrom": 10.869, "positions_angstrom": {"Al": [[10.733, 3.347, 7.72], [5.386, 3.264, 8.163], [6.148, 6.469, 1.582], [2.482, 9.906, 10.737], [9.966, 0.326, 7.438], [7.583, 0.293, 2.835], [1.54, 8.249, 2.51], [3.623, 5.366, 8.733], [10.457, 6.797, 4.453], [7.3, 9.022, 0.449], [3.784, 2.212, 10.033], [4.753, 9.149, 6.297], [4.535, 0.752, 1.65], [8.48, 10.815, 9.74], [5.219, 10.74, 9.34], [3.108, 2.059, 4.316], [6.936, 9.427, 4.97], [6.122, 2.639, 3.493], [5.982, 1.291, 5.739], [7.9, 2.709, 7.941], [4.19, 7.857, 8.541], [1.794, 7.258, 9.351]], "Hf": [[8.588, 7.032, 6.748], [9.067, 2.376, 4.8], [10.3, 9.757, 4.797], [7.01, 5.8, 9.669]], "O": [[4.889, 7.343, 2.29], [2.067, 2.214, 9.863], [2.792, 6.814, 7.977], [7.448, 8.374, 6.221], [6.451, 2.493, 6.895], [5.17, 3.929, 2.833], [7.568, 3.736, 4.077], [8.963, 9.048, 10.698], [0.518, 1.417, 1.528], [10.738, 3.209, 4.394], [7.202, 1.333, 4.451], [3.946, 0.168, 10.719], [9.135, 0.735, 0.234], [6.143, 1.324, 2.255], [2.262, 5.675, 10.021], [4.945, 7.411, 6.762], [2.322, 1.065, 5.449], [0.183, 7.742, 9.41], [4.397, 2.509, 0.79], [5.975, 10.492, 6.1], [7.219, 9.74, 1.953], [5.349, 8.821, 4.462], [4.829, 2.036, 4.665], [4.855, 9.446, 8.222], [2.548, 0.474, 7.938], [8.588, 7.293, 8.758], [8.492, 1.128, 8.393], [5.66, 5.038, 0.582], [5.025, 6.445, 9.234], [6.94, 3.776, 9.002], [0.81, 5.652, 4.493], [4.699, 4.749, 7.164], [9.472, 0.651, 5.777], [7.033, 5.857, 7.454], [9.466, 3.184, 0.882], [8.838, 5.96, 4.875], [3.055, 4.67, 1.386], [8.378, 9.888, 4.129], [4.495, 9.971, 2.199], [1.747, 9.858, 1.523], [2.981, 8.465, 9.896], [4.093, 3.787, 9.289], [9.038, 1.4, 2.772], [10.269, 3.987, 9.245], [0.985, 4.066, 6.643], [6.781, 7.38, 0.196], [2.872, 8.403, 3.568], [8.661, 5.39, 10.69], [1.103, 10.614, 9.921], [5.045, 1.567, 8.884], [3.08, 9.485, 6.166], [2.898, 1.174, 2.679], [1.712, 7.043, 1.291], [6.189, 5.752, 5.057], [0.548, 10.262, 6.554], [0.374, 4.919, 0.721], [2.475, 3.633, 4.404], [9.487, 9.786, 8.461], [10.187, 7.907, 5.846], [0.642, 10.774, 3.656], [0.195, 1.589, 8.116], [9.163, 3.213, 6.792], [10.861, 8.161, 3.403], [7.411, 6.069, 2.694], [6.78, 10.27, 10.052]], "Si": [[9.625, 8.405, 9.386], [9.929, 4.397, 10.783], [7.461, 5.383, 4.109], [2.147, 10.731, 6.467], [4.393, 8.635, 3.092], [9.789, 1.682, 1.317], [1.462, 1.018, 9.021], [4.566, 4.065, 1.366], [1.859, 5.541, 0.744], [1.092, 4.151, 5.002], [5.631, 5.953, 6.562], [1.45, 0.409, 2.37]]}}, "run_times": ["melt and quench on the learned potential PET-MAD-S 1.6 (with VASP's single points, to correct its pressure), 6 runs (98 to 103 atoms): 6,064 to 7,390 s each on 4 vCPUs (AMD EPYC).", "r²SCAN+rVV10 relaxation in VASP, 6 runs (98 to 103 atoms): 224 to 762 s each on 16 vCPUs (AMD EPYC, Intel Xeon).", "r²SCAN response to a field in VASP, 4 runs (98 to 103 atoms): 603 to 1,647 s each on 16 vCPUs (AMD EPYC, Intel Xeon).", "r²SCAN+rVV10 force constants in VASP, 4 runs (98 to 103 atoms): 425 to 658 s each on 16 vCPUs (AMD EPYC).", "r²SCAN+rVV10 elastic constants in VASP, 6 runs (98 to 103 atoms): 649 to 2,058 s each on 16 vCPUs (AMD EPYC, Intel Xeon).", "HSE06 levels in VASP, 4 runs (98 to 103 atoms): 121 to 218 s each on 16 vCPUs (AMD EPYC, Intel Xeon).", "r²SCAN optical spectrum in VASP, 4 runs (98 to 103 atoms): 368 to 830 s each on 16 vCPUs (AMD EPYC, Intel Xeon).", "r²SCAN response to a field in VASP (again, by damped steps, as the Born charges had missed their sum rule) (98 atoms): 1,940 s on 16 vCPUs (AMD EPYC)."]}